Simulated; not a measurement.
{"formula": "CrSbO4", "space_group": "I-4m2", "property": "effective masses", "method": {"name": "r²SCAN+U without spin–orbit coupling or phonons, as the bare bands' conductivity masses, averaged over each edge's carriers at 300 K", "program": "The DFT code and BoltzTraP2 26.3.1"}, "notes": ["A carrier's mass is the harmonic mean over directions.", "The distance to the next band is the least at one k-point, among the states within 0.1 eV of the edge.", "The moments are held in their order, which a real crystal may have lost at 300 K. Another order, even of nearly the same energy, can halve or double a heavy mass.", "Values are capped at 50 mₑ. A heavier mass is only rough, and the interpolation's noise can make it far too light.", "These masses can depend strongly on the U, and with the same U two codes differed by a quarter in one of our tests. Real carriers in such a crystal may hop as small polarons, which are left out.", "The remaining notes are on the crystal's structure and ground state.", "In our tests on oxides, the gap in r²SCAN with a U missed measured ones by 0.5 eV on average, and was about as often too wide as too narrow.", "r²SCAN+U can choose the wrong magnetic order, or give one to a crystal that really has none."], "caution": "Some of these results are doubtful; see the notes after them.", "values": {"electron_mass_mₑ": 0.7, "electron_masses_by_direction_mₑ": {"in the ab plane": 0.48, "along c": 6.7}, "electron_density_of_states_mass_mₑ": 1.3, "effective_density_of_conduction_states_at_300_K_per_cm3": 3.8e+19, "distance_to_the_next_conduction_band_of_its_spin_eV": 0.01, "hole_mass_mₑ": 3.4, "hole_masses_by_direction_mₑ": {"in the ab plane": 2.3, "along c": "over 50"}, "hole_density_of_states_mass_mₑ": 3.9, "effective_density_of_valence_states_at_300_K_per_cm3": 1.9e+20, "distance_to_the_next_valence_band_of_its_spin_eV": 0.93}, "structure": {"cell": {"a": 3.913, "c": 9.465}, "sites": [["Cr", "2a", 0, 0, 0], ["Sb", "2c", 0, 0.5, 0.25], ["O", "4e", 0, 0, 0.2099], ["O", "4f", 0, 0.5, 0.0434]], "relaxed_in": "r²SCAN+U (U = 1 eV on Cr)", "starting_structure": "a calculated one from the Materials Project"}, "ground_state": {"method": "r²SCAN+U", "program": "dft", "energy_above_hull_meV_per_atom": 104, "magnetic_order": "antiferromagnetic"}, "notes_on_the_results": {"notes": ["Holes: 2.34 mₑ in the ab plane and 54 along c, with a harmonic mean of 3.44. Their density-of-states mass, with all bands and valleys, is 3.88 mₑ. At the edge's own wavevector, the next band of its spin lies 1.02 eV lower. Among the states within 0.1 eV of the edge, that vertical distance falls to about 0.93 eV.", "The gap of these bands, 1.62 eV, is well under HSE06's, 3.04, but HSE06 can overstate the gaps of such compounds, so either may be the nearer.", "The magnetic cell is twice as large as the crystal's primitive cell. That folds the bands, so the next band can be the same one, brought from another wavevector.", "The remaining notes are on the crystal's structure and ground state.", "The crystal lies 104 meV per atom above another structure of this formula, one built by analogy with a form of VSbO₄, in space group I4_1md."], "on_the_method": {"known_error": "We have no test on magnets or on bands as narrow as its holes', whose masses depend strongly on the functional and the U, and whose real carriers often hop as small polarons."}}, "run_times": {"this_property": ["r²SCAN+U single point with band energies, 5 runs (12 atoms, 256 k-points, spin-polarised): from 8 s (bands at 50 k-points) to 32 s (bands at 320 k-points) on 16 vCPUs (AMD EPYC), summing to 1.7 min.", "r²SCAN+U single point with band energies, 2 runs (12 atoms, 256 k-points, spin-polarised): 17 s (bands at 1 k-point) and 19 s (bands at 24 k-points) on 4 vCPUs (AMD EPYC).", "BoltzTraP2, band interpolation and Boltzmann transport (12 atoms, 8 bands, 334 irreducible k-points): 16 s on 4 vCPUs (AMD EPYC).", "Together these used 31 vCPU-minutes."]}}